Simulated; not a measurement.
{"formula": "YBi(AsO4)2", "space_group": "I-4m2", "property": "infrared spectrum", "method": {"name": "r²SCAN, from the harmonic vibrations at Γ and the Born charges", "program": "dft", "known_error": "In our tests of r²SCAN on 200 measured infrared and Raman lines of 41 crystals, half of the frequencies were within 1.6% and nine in ten within 7%, soft ones worst, but no intensity was compared with a measurement."}, "notes": ["By symmetry, the optical modes are 4A1 + 2B1, seen in Raman spectra alone; 7B2 + 9E, seen in both Raman and infrared spectra; and 2A2, seen in neither.", "Only a few kinds of bond are examined in naming a mode's motion, so it may also stretch others.", "The lines are at their harmonic, transverse frequencies. Stability away from Γ wasn't calculated. Intensities are areas, averaged over directions and for a mole of the formula as it's written. A relative one has the largest as 100, and is null where symmetry forbids the line. Brackets give the direction of the field that is absorbed. Only the main shares of the kinetic energy are given.", "The values leave out spin–orbit coupling.", "The remaining notes are on the crystal's structure and ground state.", "With spin–orbit coupling a gap in r²SCAN is usually too narrow, so it needn't be nearer the real one than the gap without."], "values": {"infrared_active_lines": 16, "strongest_line_cm-1": 753, "its_intensity_km_per_mol": 3174, "total_intensity_km_per_mol": 9808, "highest_polar_longitudinal_frequency_cm-1": 915, "lines": [{"frequency_cm-1": 78, "symmetry": "A2", "relative_intensity": null, "raman_active": false, "kinetic_energy": "O 100%", "motion": "turns AsO₄ groups"}, {"frequency_cm-1": 105, "symmetry": "B2 (∥ c)", "relative_intensity": 6, "raman_active": true, "kinetic_energy": "Bi 56%, Y 24%"}, {"frequency_cm-1": 105, "symmetry": "E (⊥ c)", "relative_intensity": 2, "raman_active": true, "kinetic_energy": "As 34%, Bi 33%, O 21%"}, {"frequency_cm-1": 120, "symmetry": "E (⊥ c)", "relative_intensity": 15, "raman_active": true, "kinetic_energy": "O 53%, Bi 26%, As 21%"}, {"frequency_cm-1": 183, "symmetry": "A2", "relative_intensity": null, "raman_active": false, "kinetic_energy": "O 100%", "motion": "turns AsO₄ groups"}, {"frequency_cm-1": 184, "symmetry": "E (⊥ c)", "relative_intensity": 19, "raman_active": true, "kinetic_energy": "Y 57%, O 31%"}, {"frequency_cm-1": 196, "symmetry": "B2 (∥ c)", "relative_intensity": 17, "raman_active": true, "kinetic_energy": "O 48%, As 40%", "motion": "shifts AsO₄ groups"}, {"frequency_cm-1": 219, "symmetry": "B1", "relative_intensity": null, "raman_active": true, "kinetic_energy": "O 100%", "motion": "bends AsO₄ groups"}, {"frequency_cm-1": 227, "symmetry": "E (⊥ c)", "relative_intensity": 0, "raman_active": true, "kinetic_energy": "O 60%, As 24%"}, {"frequency_cm-1": 244, "symmetry": "B2 (∥ c)", "relative_intensity": 20, "raman_active": true, "kinetic_energy": "Y 50%, O 31%, As 19%", "motion": "stretches Y–O"}, {"frequency_cm-1": 265, "symmetry": "E (⊥ c)", "relative_intensity": 2, "raman_active": true, "kinetic_energy": "O 90%", "motion": "turns AsO₄ groups"}, {"frequency_cm-1": 321, "symmetry": "B1", "relative_intensity": null, "raman_active": true, "kinetic_energy": "O 100%", "motion": "bends AsO₄ groups"}, {"frequency_cm-1": 329, "symmetry": "E (⊥ c)", "relative_intensity": 30, "raman_active": true, "kinetic_energy": "O 76%, As 24%", "motion": "bends AsO₄ groups"}, {"frequency_cm-1": 396, "symmetry": "A1", "relative_intensity": null, "raman_active": true, "kinetic_energy": "O 100%", "motion": "bends AsO₄ groups"}, {"frequency_cm-1": 406, "symmetry": "B2 (∥ c)", "relative_intensity": 22, "raman_active": true, "kinetic_energy": "O 53%, As 43%", "motion": "bends AsO₄ groups"}, {"frequency_cm-1": 414, "symmetry": "E (⊥ c)", "relative_intensity": 0, "raman_active": true, "kinetic_energy": "O 85%", "motion": "bends AsO₄ groups"}, {"frequency_cm-1": 468, "symmetry": "A1", "relative_intensity": null, "raman_active": true, "kinetic_energy": "O 100%", "motion": "bends AsO₄ groups"}, {"frequency_cm-1": 469, "symmetry": "B2 (∥ c)", "relative_intensity": 3, "raman_active": true, "kinetic_energy": "O 72%, As 28%", "motion": "bends AsO₄ groups"}, {"frequency_cm-1": 753, "symmetry": "E (⊥ c)", "relative_intensity": 100, "raman_active": true, "kinetic_energy": "O 80%, As 20%", "motion": "stretches As–O antisymmetrically"}, {"frequency_cm-1": 789, "symmetry": "E (⊥ c)", "relative_intensity": 22, "raman_active": true, "kinetic_energy": "O 82%, As 18%", "motion": "stretches As–O antisymmetrically"}, {"frequency_cm-1": 821, "symmetry": "B2 (∥ c)", "relative_intensity": 45, "raman_active": true, "kinetic_energy": "O 81%, As 19%", "motion": "stretches As–O antisymmetrically"}, {"frequency_cm-1": 848, "symmetry": "A1", "relative_intensity": null, "raman_active": true, "kinetic_energy": "O 100%", "motion": "stretches As–O symmetrically"}, {"frequency_cm-1": 854, "symmetry": "B2 (∥ c)", "relative_intensity": 7, "raman_active": true, "kinetic_energy": "O 82%, As 17%", "motion": "stretches As–O antisymmetrically"}, {"frequency_cm-1": 863, "symmetry": "A1", "relative_intensity": null, "raman_active": true, "kinetic_energy": "O 100%", "motion": "stretches As–O symmetrically"}]}, "structure": {"cell": {"a": 7.176, "c": 6.371}, "sites": [["Y", "2a", 0, 0, 0], ["Bi", "2c", 0, 0.5, 0.25], ["As", "2b", 0, 0, 0.5], ["As", "2d", 0, 0.5, 0.75], ["O", "8i", 0.1764, 0, 0.676], ["O", "8i", 0.3171, 0, 0.0825]], "relaxed_in": "r²SCAN", "starting_structure": "a calculated one, made by putting other elements into a structure from the Materials Project or the Crystallography Open Database and relaxing it with the learned potential PET-OMat"}, "ground_state": {"method": "r²SCAN", "program": "dft", "energy_above_hull_meV_per_atom": 13, "magnetic_order": "none"}, "notes_on_the_results": {"notes": ["The Born charges, as means over directions and each element's atoms, are 4.09 for Y, 5.15 for Bi, 3.76 for As and −2.10 for O. A line's dipole needn't follow from the mean Born charges, since their principal values run from 2.94 to 4.84 for As and from −3.57 to −0.96 for O.", "The remaining notes are on the crystal's structure and ground state.", "Without spin–orbit coupling, a wide gap in r²SCAN of an oxide of Bi is typically within about 10% of the measured edge of absorption."]}, "run_times": {"this_property": ["r²SCAN DFPT Γ-point phonons, permittivity and Born charges with their ground state (12 atoms, 4×4×4 k-mesh, further k-points of its own for the field's response): 28 s on 16 vCPUs (AMD EPYC)."]}}